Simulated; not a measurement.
{"property": "capture of carriers at a defect's level", "host": "monoclinic HfO₂", "formula": "HfO2", "space_group": "P2_1/c", "defect": "N on a site of O next to Sn on a site of Hf", "symbol": "N_O–Sn_Hf", "level": "(-2/-3)", "lies_on": "site 1 of O's 2 kinds (4 Hf at a mean 2.20 Å in the crystal)", "series": ["Capture at the levels of N_O–Sn_Hf in monoclinic HfO₂", "Capture at the (-2/-3) level of N_O in monoclinic HfO₂, alone and with a neighbouring defect", "Capture at the (-2/-3) level of Sn_Hf in monoclinic HfO₂, alone and with a neighbouring defect"], "method": "Every value is calculated by DFT, and not measured, in our plane-wave PAW DFT code. Each is under its method's name: the screened hybrid HSE06; DD-r²SCAN, which is r²SCAN with a share of 1/ε∞ = 0.22 of unscreened exact exchange; the middle-range hybrid HISS; or plain r²SCAN, whose gap is too narrow. The cell has 144 sites, on r²SCAN's lattice, with one mean-value k-point and smooth cutoffs centred on 510 eV (HSE06 and HISS) and 540 eV (DD-r²SCAN and r²SCAN). Each charge's start came from a search of many sites, shapes and spins in r²SCAN and HSE06, on an earlier build. HSE06 relaxed those starts. To find two states that a downhill path joins, one charge's structure is then given the other charge and relaxed. Each method relaxed both states at those spins, and followed each along the line through the minima, with closed shells kept unpolarised. Lower electronic states were searched for at both minima's structures, and not at the other points. The points take a looser SCF tolerance than the default, which moved a test's energy by under 0.2 meV. Where the carrier leaves its orbital on the defect, the difference of the two curves is extended as a straight line. Levels have Kumagai and Oba's correction (Phys. Rev. B 89, 195205), and count from that method's own band edges. The ions beyond the cell are added, as a second vibration that a point charge displaces, to the relaxation energies, Huang–Rhys factors, light, barriers and cross-sections. Cross-sections follow Alkauskas, Yan and Van de Walle (Phys. Rev. B 90, 075202), on each method's anharmonic curves. All take HSE06's electron–phonon coupling with the bands within 26 meV of the edge, uncorrected for the cell's charge, and a point charge's Sommerfeld factor at HSE06's harmonic mean mass. That analysis is by our own code. There is no spin–orbit coupling, dispersion term, vibrational entropy or narrowing of the gap by vibrations.", "lab_check": {"result": "This kind missed most of the marks that were set before it was compared with measurements. Only its levels passed. The figures are HSE06's, mostly for Si, Ge and GaN, and no gate oxide or silicon nitride was checked.", "levels": "Passed in HSE06 and DD-r²SCAN, and missed in the other two. 55 of 57 were found, and missed by 0.13 eV on average (10% of the gap), and by up to 0.67. DD-r²SCAN's missed by 0.13, HISS's by 0.18 and r²SCAN's by 0.28. Differences within a host missed by 0.14 eV, which is 90% of their mean size, though those over 0.2 eV had the right sign in 93% of pairs. The only three in oxides (Ga₂O₃ and ZnO) were all about 0.4 eV too shallow (34 to 71% of their depth). HSE06's gaps of GaN and AlN are 8% too narrow, and the other hybrids' 5 to 16% too wide. Oxides' gaps may be further off.", "relaxation_energies": "Missed. 20 were too large by 0.17 eV on average (53% of the measured mean), as an offset and not a factor, and the other hybrids' were larger still. In GaN about 0.07 eV of that comes from how the measured ones are defined. Changes within a host were good to 28%, and those over 0.1 eV had the right sign in 96% of pairs. Ten phonon energies were 37% too low, largely as they leave out the ions beyond the cell.", "light": "Missed. All 16 energies were too low, by 0.45 eV on average (17%; DD-r²SCAN's missed by 12% and HISS's by 11%) and by up to 1.3 in ZnO, though changes over 0.2 eV within a host all had the right sign. Ten widths in GaN were within 11% on average, but their order was unreliable.", "cross_sections": "Missed badly. 30 of 44 got a value. The 16 that release under three times their relaxation energy were off by a median factor of 10, and by up to 10⁵. The other 14 were off by a median factor of about 6,000, and by up to 10¹⁰ or more, nearly all too low, as were all 7 at attractive centres.", "barriers": "Missed. The cross-sections' own had a value for only 11, which missed by 0.02 eV on average, or as much as their size. Of the 16 classical barriers on the curves, 8 were under 0.1 eV, and the rest were 0.12 to 2.3 eV. So a high barrier or a small cross-section here doesn't show that the real capture is slow."}, "known_error": "A random sample, of 69 levels of 25 defects, was repeated in HSE06 in a cell about twice as large, at one k-point. In gaps over 2 eV the levels moved by 0.3% of the gap on average, the relaxation energies by 1.5% of their mean and the barriers by 5% of theirs. In narrower gaps those were 1.3%, 7% and 27%, the last mostly in a few cases. Cross-sections typically moved under twofold, but at worst by over 10⁵ (in Ge). By the later, fuller set of those repeats, about one in nine distances between the minima, and one in seven Huang–Rhys factors, moved by 10% or more. Searching 26 crossings in all coordinates changed their barriers by about 20% of their mean, and lowered 5 by over 0.1 eV. In a small cell, VASP's HSE06 repeated 172 sums of the two relaxation energies to 0.3% of their mean in the wider gaps, and to 0.5% in the narrower. In one more it ended in another electronic state, and was 55% higher. A barrier that rests on an extended curve is rough. Searching 61 defects again, with three times the random moves, found a lower state at 7 of their 183 stable charges (4%).", "definitions": "Q is the mass-weighted distance along the straight line from the higher charge's minimum (x = 0) to the lower's (x = 1). A charge's relaxation energy is its energy at the other's structure above its own minimum. Its phonon energy is from the cell's curvature along Q about that minimum, and its Huang–Rhys factor counts the phonons in its relaxation. A barrier on the curves is the least classical energy at which the two states meet, with the carrier at its band's edge. Tunnelling or a crossing off the line can make a real activation energy far lower, and a repulsive centre's field adds to it. Marcus's is (released − λ)²/4λ, for the mean relaxation energy λ, where the two are within twofold. A capture is inverted if it releases more than the final charge's relaxation energy. Light's energies are vertical ones, between the level and that band's edge. They're given where they lie in the gap and both charges keep the carrier on the defect, and don't show that it glows. A width is at half height, for a Gaussian. It takes one vibration along the line for all those in the cell, and so is narrower than they would give wherever soft and stiff ones both take part. A cross-section is for direct capture by many phonons alone, into one final structure, and is the coefficient over √(3kT/m), with the density-of-states mass. It leaves out capture through excited or hydrogen-like states, other vibrations, Auger capture and light, so a real one can be far larger. The carrier is taken to be in its band, though many oxides trap holes by themselves. A host's atom between the sites, with an empty site beside it, has sometimes just swung aside by about 1 Å, with its bonds whole. A small v is a vacancy.", "notes_with_values_in_HSE06_unless_they_name_another_method": ["In this host HSE06 traps a hole with no defect, about 0.11 eV from its band's edge. So a defect binds one only by as much as its level is deeper than that.", "Some of these results are doubtful; see the notes after them."], "band_gap_eV": {"HSE06": 5.72, "DD-r²SCAN": 6.58, "HISS": 6.58, "r²SCAN": 4.59}, "level_above_valence_band_eV": {"HSE06": 4.86, "DD-r²SCAN": 5.42, "HISS": 5.61, "r²SCAN": 4.12}, "distance_between_the_minima_u½Å": {"HSE06": 2.04, "DD-r²SCAN": 2.09, "HISS": 2.11, "r²SCAN": 1.99}, "longest_move_of_an_atom_Å": {"HSE06": 0.16, "DD-r²SCAN": 0.16, "HISS": 0.17, "r²SCAN": 0.16}, "part_of_each_relaxation_energy_from_ions_beyond_the_cell_eV": 0.28, "states": [{"charge": -2, "net_spin_μB": 1, "structure_in_HSE06": "One N lies on a 4-fold site of O, with 3 Hf at 2.08 to 2.17 Å, 1 Sn at 2.16 Å and 3 O at 2.56 to 2.70 Å. One Sn lies on a 7-fold site of Hf, with 6 O at 2.07 to 2.61 Å and 1 N at 2.16 Å. Those two atoms are 2.16 Å apart.", "relaxation_energy_eV": {"HSE06": 1.07, "DD-r²SCAN": 1.12, "HISS": 1.18, "r²SCAN": 0.98}, "phonon_energy_meV": {"HSE06": 40, "DD-r²SCAN": 40, "HISS": 42, "r²SCAN": 38}, "Huang_Rhys_factor": {"HSE06": 23.0, "DD-r²SCAN": 24.0, "HISS": 25.0, "r²SCAN": 22.0}}, {"charge": -3, "net_spin_μB": 0, "structure_in_HSE06": "One N lies on a 4-fold site of O, with 3 Hf at 2.04 to 2.14 Å, 1 Sn at 2.28 Å and 2 O at 2.54 to 2.57 Å. One Sn lies on a 7-fold site of Hf, with 6 O at 2.14 to 2.69 Å and 1 N at 2.28 Å. Those two atoms are 2.28 Å apart.", "relaxation_energy_eV": {"HSE06": 0.96, "DD-r²SCAN": 1.01, "HISS": 1.07, "r²SCAN": 0.83}, "phonon_energy_meV": {"HSE06": 38, "DD-r²SCAN": 38, "HISS": 39, "r²SCAN": 37}, "Huang_Rhys_factor": {"HSE06": 21.0, "DD-r²SCAN": 22.0, "HISS": 23.0, "r²SCAN": 18.0}}], "electron_capture": {"reaction": "N_O–Sn_Hf(-2) + e⁻ → N_O–Sn_Hf(-3)", "centre": "repulsive", "energy_released_eV": {"HSE06": 0.86, "DD-r²SCAN": 1.16, "HISS": 0.96, "r²SCAN": 0.47}, "barrier_on_the_curves_eV": {"HSE06": 0.0, "DD-r²SCAN": 0.01, "HISS": 0.0, "r²SCAN": 0.05}, "Marcus's_barrier_eV": {"HSE06": 0.01, "DD-r²SCAN": 0.0, "HISS": 0.01, "r²SCAN": 0.05}, "emitted_light_eV": {"DD-r²SCAN": 0.15}, "absorbed_light_that_frees_the_carrier_eV": {"HSE06": 1.93, "DD-r²SCAN": 2.28, "HISS": 2.14, "r²SCAN": 1.45}, "direct_multiphonon_cross_section_at_300_K_cm²": {"HSE06": 7.7e-18, "DD-r²SCAN": 8.1e-18, "HISS": 7.8e-18, "r²SCAN": 1.5e-18}, "its_range_among_the_hybrids_in_decades": 0.0, "in_HSE06": {"coupling_eV_per_u½Å": 0.067, "coupling_taken_at": "N_O–Sn_Hf(-3)", "Sommerfeld_factor_at_300_K": 0.00016, "coefficient_at_300_K_cm³_per_s": 7.2e-11, "cross_section_cm²": {"150 K": 6.1e-19, "450 K": 2.3e-17}, "its_activation_energy_near_300_K_eV": 0.08}}, "hole_capture": {"reaction": "N_O–Sn_Hf(-3) + h⁺ → N_O–Sn_Hf(-2)", "centre": "attractive", "energy_released_eV": {"HSE06": 4.86, "DD-r²SCAN": 5.42, "HISS": 5.61, "r²SCAN": 4.12}, "barrier_on_the_curves_eV": {"HSE06": "over 2.5", "DD-r²SCAN": "over 2.5", "HISS": "over 2.5", "r²SCAN": "over 2.5"}, "Marcus's_barrier_eV": {"HSE06": "over 2.5", "DD-r²SCAN": "over 2.5", "HISS": "over 2.5", "r²SCAN": "over 2.5"}, "emitted_light_eV": {"HSE06": 3.79, "DD-r²SCAN": 4.3, "HISS": 4.43, "r²SCAN": 3.13}, "its_width_at_0_K_eV": {"HSE06": 0.55, "DD-r²SCAN": 0.56, "HISS": 0.58, "r²SCAN": 0.53}, "absorbed_light_that_frees_the_carrier_eV": {"DD-r²SCAN": 6.43}, "doubts_on_the_cross_section": "In HSE06 the capture releases over three times its relaxation energy, where one vibration gives far too little, and other routes usually take over. The coupling along the line is very weak, as it is where symmetry forbids it, so other vibrations, or a band just past the edge, may carry the capture. An attractive centre often captures much faster through its hydrogen-like states.", "direct_multiphonon_cross_section_at_300_K_cm²": {"HSE06": "under 1e-24", "DD-r²SCAN": "under 1e-24", "HISS": "under 1e-24", "r²SCAN": "under 1e-24"}, "in_HSE06": {"coupling_eV_per_u½Å": 0.002, "coupling_taken_at": "N_O–Sn_Hf(-2)", "Sommerfeld_factor_at_300_K": 45.0}}, "agreement_between_methods": {"the_level_lies": {"in the gap's upper half": "HSE06, DD-r²SCAN, HISS and r²SCAN"}, "the_lower_barrier_on_the_curves_is": {"the electron's": "HSE06, DD-r²SCAN, HISS and r²SCAN"}, "the_electron's_capture_is": {"not inverted": "HSE06, HISS and r²SCAN", "inverted": "DD-r²SCAN"}, "the_hole's_capture_is": {"inverted": "HSE06, DD-r²SCAN, HISS and r²SCAN"}, "range_of_λ_among_the_hybrids_as_percent_of_its_mean": 10}, "atoms_in_HSE06": {"orbital_that_takes_the_carrier": "By Löwdin's projections at x = 0.5 and one k-point, which can make like atoms differ, it has 48% on Sn1 (mostly s), 6% on O3 (mostly p) and 5% on N1 (mostly p), and 2% on the half of the atoms that is furthest from the defect.", "bonds_and_near_distances_that_change_most_Å_from_-2_to_-3": ["O5–Sn1 2.394 → 2.548", "N1–Sn1 2.157 → 2.285", "O3–Sn1 2.209 → 2.331", "O2–Sn1 2.161 → 2.277", "O4–Sn1 2.318 → 2.414", "O1–Sn1 2.065 → 2.138"], "columns": "atom | place at x = 0, in Å from the defect's middle | move to x = 1, in Å | moments at x = 0 and 1, in μB | Bader charges likewise", "nearest_atoms": ["N1 | -0.58 0.73 0.54 | -0.07 0.06 0.03 | 0.06 0.00 | -1.75 -1.76", "Sn1 | 0.58 -0.73 -0.54 | 0.01 0.01 -0.06 | 0.39 0.00 | 2.05 1.53", "O1 | 2.39 0.23 -0.33 | 0.07 0.04 0.05 | 0.04 0.00 | -1.35 -1.36", "Hf1 | 0.08 2.14 1.93 | -0.01 0.01 0.00 | 0.03 0.00 | 2.70 2.68", "Hf2 | -2.08 -0.40 1.50 | 0.00 0.01 0.00 | 0.03 0.00 | 2.71 2.69", "O2 | 1.32 -1.54 1.32 | 0.00 0.01 0.07 | 0.03 0.00 | -1.36 -1.36", "Hf3 | -1.67 1.70 -1.07 | -0.02 0.01 0.01 | 0.02 0.00 | 2.72 2.71", "O3 | 1.70 -2.44 -1.38 | 0.02 -0.16 -0.01 | 0.08 0.00 | -1.34 -1.33", "O4 | -0.17 0.69 -2.21 | -0.09 0.10 -0.07 | 0.06 0.00 | -1.39 -1.39", "O5 | -1.14 -2.08 0.43 | -0.09 -0.04 0.06 | 0.04 0.00 | -1.40 -1.40", "O6 | -2.93 0.24 -0.36 | -0.02 0.00 0.00 | 0.00 0.00 | -1.36 -1.35", "O7 | -1.06 3.28 0.31 | -0.01 0.04 -0.01 | 0.01 0.00 | -1.41 -1.41", "O8 | -0.72 -2.00 -2.42 | -0.04 -0.06 -0.08 | 0.04 0.00 | -1.39 -1.40", "O9 | -0.99 0.62 3.20 | 0.00 0.01 0.02 | 0.00 0.00 | -1.41 -1.41"]}, "curves_in_HSE06": {"columns": "x | Q in u½Å | the cell's energy in eV above its own minimum, of N_O–Sn_Hf(-2) | of N_O–Sn_Hf(-3). Brackets mark a point that the curve leaves out, as one charge's electrons are changing their state there or before it, and a dash one that wasn't obtained.", "points": ["-2.28 | -4.65 | 3.273 | –", "-1.45 | -2.96 | 1.280 | –", "-0.88 | -1.80 | 0.566 | (1.893)", "-0.42 | -0.85 | 0.136 | 1.250", "0.00 | 0.00 | 0.000 | 0.677", "0.25 | 0.51 | 0.050 | 0.393", "0.50 | 1.02 | 0.200 | 0.178", "0.75 | 1.53 | 0.447 | 0.045", "1.00 | 2.04 | 0.788 | 0.000", "1.44 | 2.93 | 1.599 | 0.142", "1.90 | 3.88 | 2.718 | 0.596", "2.39 | 4.88 | 4.142 | 1.390", "2.92 | 5.95 | 5.919 | 2.585"]}, "host_crystal": {"primitive_cell_Å": ["5.1136 0.0000 -0.0068", "0.0000 5.1816 0.0000", "-0.8647 0.0000 5.2237"], "supercell_matrix": [[-1, 2, -1], [1, 2, 1], [2, -1, -1]], "nearest_image_Å": 12.4, "means_over_directions_in_r²SCAN": {"optical_permittivity": 4.55, "static_permittivity": 17.6, "mean_longitudinal_optical_phonon_meV": 83}, "masses_of_one_band_and_valley_in_HSE06": {"electron": {"density_of_states": 1.6, "harmonic_mean": 1.3}, "hole": {"density_of_states": 3.1, "harmonic_mean": 2.7}}}, "notes_on_the_results": {"notes_with_values_in_HSE06_unless_they_name_another_method": ["N_O–Sn_Hf(-2) is never the lowest charge (a negative U), by at least 0.21 eV: -1 and -3 are equal at 5.07 eV from the valence band's edge.", "In the search for starts this pair at -2 and -3 lay above its separated parts at every Fermi level, so there it isn't bound, and would last only while they can't move."]}, "run_times": ["HSE06 relaxation and search for lower electronic states in our DFT code, 3 runs (144 atoms): 31 to 41 s each on one H100.", "HSE06 in our DFT code: both charges' relaxations, the points of both curves, and the searches for lower electronic states (144 atoms): 216 s on one H100.", "HSE06 relaxation of the perfect supercell, and band edges in the primitive cell, in our DFT code (144 atoms): 19 s on one H200.", "HSE06 electron–phonon couplings with the band edges in our DFT code (144 atoms): 153 s on one H100.", "DD-r²SCAN in our DFT code: both charges' relaxations, the points of both curves, and the searches for lower electronic states (144 atoms): 291 s on one H100.", "DD-r²SCAN relaxation of the perfect supercell, and band edges in the primitive cell, in our DFT code (144 atoms): 17 s on one H200.", "HISS in our DFT code: both charges' relaxations, the points of both curves, and the searches for lower electronic states (144 atoms): 330 s on one H100.", "HISS relaxation of the perfect supercell, and band edges in the primitive cell, in our DFT code (144 atoms): 49 s on one H200.", "r²SCAN in our DFT code: both charges' relaxations, the points of both curves, and the searches for lower electronic states (144 atoms): 1,087 s on 32 vCPUs (AMD EPYC 9755).", "r²SCAN relaxation of the perfect supercell, and band edges in the primitive cell, in our DFT code (144 atoms): 20 s on 32 vCPUs (AMD EPYC)."]}